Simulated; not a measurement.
{"material": "amorphous SiO₂/largely crystalline HfO₂ with an oxide layer of 50% Lu and 50% Nb, at 3.6×10¹⁴ cations/cm²", "family": "thinner and thicker dipole layers between amorphous silica and largely crystalline hafnia", "design": {"dopant": "Lu", "codopant": "Nb", "share": 50, "cations": 4}, "added_cations_1e14_per_cm2": {"Lu": 1.81, "Nb": 1.81}, "method": "Learned potentials made this structure. NEP89 quenched the two films, and PET-MAD relaxed them, and then, with every mass set to 25 u, melted the middle of the stack at 5000 K, held it at 3200 K for 4.5 ps, cooled it to 1400 K in 9 ps and then to 100 K, and relaxed it. r²SCAN at 500 eV (PAW, Γ point, dipole correction) then relaxed it for up to 12 steps, towards 0.12 eV/Å. Atoms tagged 0 stayed where the potentials put them, and those tagged 2 moved as one body. The undoped stacks' and crystalline oxides' values were calculated beforehand in the DFT code, with the same PAW files. A threshold shift is the vacuum step of a blank, which is the same stack with a layer of HfO₂, less this stack's. The blank's layer has as many cations as this one. What HSE06 adds to the blank is taken from a blank with eight. No cell was tested for whether bonds still join the silica to the hafnia.", "check_against_measurements": "At this dose the method failed its check. With La, Al and Y, mean shifts from the blank were 0.165 V off, where predicting no shift gives 0.166, though the three came out in the measured order. From the stack with no layer, which wasn't the check's zero, they were 0.05 V off. The measured values were interpolated or scaled from other doses, and the other elements and quantities are unchecked at this one. No measured shift was compared for Lu. No measured shift was compared for Nb.", "limits": "There is no silicon channel, gate metal or fixed charge, and the layer was put at the interface by hand. The potentials have no explicit long-range electrostatics. PET-MAD's energies favour large dipoles more than r²SCAN's do, so it probably exaggerates differences between layers. The slab's free faces can set its gap. The melt's height is fixed by an assumed volume for each oxide, which the added thickness mostly repeats.", "note": "This is one small glass. Its step scatters from glass to glass by 0.6 to 1.2 V, depending on the layer, so only the mean of many is a prediction. A state's shares are as the DFT code divides it among the atoms, and another division would give other shares.", "zero_of_the_shifts": "The blank only adds HfO₂ to HfO₂, which should shift nothing, yet its vacuum step lies 0.21 ± 0.05 V from that of the stack with no layer, for an unknown cause. So the zero of these shifts is unsure by about that much, and those from the blank were mostly more negative than the measured ones. This layer's mean shift is negative from the blank and positive from the stack with no layer, so the calculation doesn't show which way it moves a threshold.", "threshold_shift_of_all_cells_V": {"mean": -0.045, "standard_error": 0.076, "cells": 127, "mean_from_the_stack_with_no_layer": 0.175}, "r2SCAN": {"vacuum_step_hafnia_less_silica_eV": -2.128, "slab_gap_eV": 3.593, "highest_filled_state_shares": {"O": 0.86, "Si": 0.03, "Hf": 0.0, "Nb": 0.0, "Lu": 0.11}, "lowest_empty_state_shares": {"O": 0.4, "Si": 0.0, "Hf": 0.59, "Nb": 0.0, "Lu": 0.0}, "threshold_shift_V": 1.209, "largest_force_left_eV_per_angstrom": 0.075, "dopants": {"Lu": {"effective_coordination_number": 5.2, "oxygen_bond_angstrom": 2.177, "share_of_its_oxygens_on_Si": 0.88, "share_of_its_oxygens_on_Hf": 0.12}, "Nb": {"effective_coordination_number": 4.09, "oxygen_bond_angstrom": 1.882, "share_of_its_oxygens_on_Si": 0.22, "share_of_its_oxygens_on_Hf": 0.67}}, "Si_O_Si_bridges": 41, "oxygens_on_one_Si": 14, "O_O_bonds": 0}, "structure_from_the_learned_potentials": {"cell_angstrom": [10.5, 10.5, 28.0], "elements": "O Si O Si O O O O O O Si O Si O O O O Si O Si O O O Si O O Si O O O O Si Si Si O O Si O Si O O O O O O O Si Si Si O Si O Si Si O Si O O O O Si O Si Si O O O O O O Si O O Hf O O Hf Hf Hf Hf O Hf O O Hf O Hf Hf Hf Hf O Hf O O O Hf O O Hf Hf O O O O O O O O O O O Hf Hf O O O O O Hf O Hf Hf O Hf Hf O O O Hf O O O O O O O Hf O O O O O O O O O O O Nb O O Lu O O Nb Lu", "tags": "011100111010010010100100011001100000111000110001110100000111101111111011211212222112122221111221122112222122121211212221211211122221121111121211111111111111", "positions_angstrom": [[3.092, 1.121, 7.775], [0.288, 8.091, 11.58], [5.141, 6.056, 10.185], [5.801, 9.064, 10.919], [2.183, 6.984, 5.983], [3.866, 6.94, 8.024], [4.244, 2.079, 11.267], [10.266, 6.806, 10.769], [1.417, 3.074, 16.787], [9.058, 6.115, 8.693], [2.821, 9.36, 10.885], [5.565, 9.463, 7.616], [1.804, 0.98, 8.74], [0.391, 4.541, 9.584], [3.583, 2.873, 5.96], [0.832, 9.074, 6.622], [8.996, 1.254, 10.379], [8.568, 6.41, 7.182], [2.051, 10.23, 9.716], [7.041, 9.083, 8.178], [3.903, 4.361, 8.258], [10.454, 7.912, 13.138], [1.005, 6.893, 8.295], [4.42, 4.039, 6.743], [9.868, 6.897, 6.293], [6.14, 7.8, 11.89], [5.737, 1.579, 11.26], [9.535, 0.22, 5.614], [8.294, 2.97, 8.243], [0.368, 1.245, 12.256], [4.287, 8.881, 10.346], [8.001, 0.454, 6.146], [0.483, 0.132, 6.348], [3.167, 1.306, 6.169], [6.786, 10.088, 5.409], [8.024, 4.979, 6.56], [1.693, 3.909, 10.33], [6.515, 5.146, 12.237], [7.393, 3.804, 12.151], [7.524, 7.674, 7.424], [7.779, 2.079, 5.968], [0.487, 0.898, 7.795], [6.939, 8.964, 9.76], [7.681, 4.375, 15.887], [7.997, 10.326, 7.676], [5.934, 3.531, 6.95], [3.774, 6.914, 6.38], [8.039, 2.412, 9.745], [2.325, 1.79, 16.116], [1.863, 8.092, 11.184], [7.532, 3.424, 6.892], [4.247, 6.321, 12.811], [3.947, 5.738, 9.131], [5.308, 9.598, 6.019], [4.627, 8.132, 5.668], [0.841, 7.464, 6.771], [4.285, 0.281, 5.602], [6.507, 1.864, 9.839], [2.965, 10.148, 12.249], [10.048, 9.461, 11.086], [9.621, 0.418, 11.646], [4.343, 5.45, 5.915], [0.01, 6.093, 9.352], [5.501, 6.309, 11.759], [8.173, 3.705, 10.744], [1.523, 3.621, 11.93], [1.817, 2.373, 9.672], [2.748, 5.183, 10.148], [8.585, 0.248, 12.927], [1.712, 0.873, 5.537], [8.601, 4.777, 14.673], [5.936, 10.499, 11.636], [3.866, 3.322, 20.585], [6.918, 8.723, 17.023], [2.115, 1.984, 14.525], [9.067, 8.569, 22.539], [1.089, 5.217, 16.372], [10.364, 3.318, 22.167], [2.452, 8.57, 21.066], [5.116, 3.318, 22.169], [6.587, 10.318, 20.777], [6.57, 1.456, 17.447], [3.789, 2.08, 16.766], [9.116, 6.817, 20.582], [9.378, 10.367, 18.556], [9.066, 1.571, 22.539], [10.364, 6.817, 22.167], [10.365, 10.317, 22.168], [7.701, 1.568, 21.064], [1.346, 8.681, 16.545], [2.966, 8.755, 18.74], [4.182, 3.282, 18.501], [7.836, 1.36, 18.974], [9.116, 10.317, 20.582], [3.818, 8.571, 22.543], [6.522, 5.354, 17.223], [6.922, 1.402, 15.335], [3.817, 5.075, 22.543], [2.451, 5.071, 21.068], [3.797, 6.811, 18.459], [5.108, 1.515, 18.955], [1.008, 5.068, 22.59], [3.817, 1.571, 22.542], [9.067, 5.07, 22.54], [1.339, 6.82, 20.778], [2.389, 5.133, 14.812], [9.117, 3.318, 20.581], [6.26, 8.567, 22.587], [10.47, 1.458, 18.483], [6.589, 3.318, 20.778], [9.721, 1.675, 15.062], [5.115, 10.317, 22.168], [9.307, 7.813, 14.717], [8.008, 6.968, 16.794], [6.26, 1.568, 22.59], [8.546, 3.773, 13.336], [1.338, 3.318, 20.78], [1.338, 10.32, 20.779], [7.702, 5.068, 21.064], [0.035, 8.628, 18.23], [2.451, 1.57, 21.068], [9.256, 6.776, 18.381], [5.03, 5.932, 15.678], [7.701, 8.569, 21.064], [3.707, 0.161, 18.325], [2.459, 4.648, 18.909], [4.937, 5.169, 18.602], [3.866, 10.319, 20.584], [5.115, 6.817, 22.168], [6.587, 6.818, 20.777], [3.867, 6.821, 20.583], [10.404, 5.004, 18.101], [7.952, 8.59, 18.856], [1.009, 8.568, 22.591], [10.2, 4.555, 15.012], [2.512, 1.815, 19.008], [0.733, 3.204, 18.738], [6.001, 3.365, 17.45], [8.324, 6.229, 14.101], [1.009, 1.568, 22.591], [2.818, 8.092, 15.085], [6.26, 5.067, 22.589], [2.331, 6.688, 17.128], [2.169, 0.206, 16.732], [0.044, 6.96, 16.144], [7.783, 5.428, 18.862], [6.542, 2.462, 12.389], [5.5, 7.455, 17.689], [8.402, 0.463, 14.845], [5.43, 10.158, 17.286], [10.363, 9.456, 15.518], [0.225, 2.926, 13.614], [8.157, 10.468, 16.96], [7.648, 8.966, 15.05], [3.644, 6.478, 14.612], [2.597, 1.621, 12.384]]}, "structure_after_r2SCAN": {"cell_angstrom": [10.5, 10.5, 28.0], "elements": "O Si O Si O O O O O O Si O Si O O O O Si O Si O O O Si O O Si O O O O Si Si Si O O Si O Si O O O O O O O Si Si Si O Si O Si Si O Si O O O O Si O Si Si O O O O O O Si O O Hf O O Hf Hf Hf Hf O Hf O O Hf O Hf Hf Hf Hf O Hf O O O Hf O O Hf Hf O O O O O O O O O O O Hf Hf O O O O O Hf O Hf Hf O Hf Hf O O O Hf O O O O O O O Hf O O O O O O O O O O O Nb O O Lu O O Nb Lu", "tags": "011100111010010010100100011001100000111000110001110100000111101111111011211212222112122221111221122112222122121211212221211211122221121111121211111111111111", "positions_angstrom": [[3.092, 1.121, 7.775], [0.309, 8.173, 11.549], [5.164, 6.072, 10.148], [5.841, 9.102, 10.923], [2.183, 6.984, 5.983], [3.866, 6.94, 8.024], [4.29, 2.126, 11.214], [10.274, 6.876, 10.757], [1.42, 3.459, 16.61], [9.058, 6.115, 8.693], [2.866, 9.394, 10.916], [5.565, 9.463, 7.616], [1.804, 0.98, 8.74], [0.378, 4.568, 9.573], [3.583, 2.873, 5.96], [0.832, 9.074, 6.622], [9.064, 1.351, 10.334], [8.568, 6.41, 7.182], [2.092, 10.286, 9.765], [7.041, 9.083, 8.178], [3.903, 4.361, 8.258], [10.454, 8.041, 13.106], [1.005, 6.893, 8.295], [4.42, 4.039, 6.743], [9.868, 6.897, 6.293], [6.213, 7.825, 11.864], [5.77, 1.596, 11.254], [9.535, 0.22, 5.614], [8.294, 2.97, 8.243], [0.368, 1.383, 12.231], [4.322, 8.906, 10.367], [8.001, 0.454, 6.146], [0.483, 0.132, 6.348], [3.167, 1.306, 6.169], [6.786, 10.088, 5.409], [8.024, 4.979, 6.56], [1.701, 3.954, 10.272], [6.391, 5.161, 12.264], [7.344, 3.879, 12.12], [7.524, 7.674, 7.424], [7.779, 2.079, 5.968], [0.487, 0.898, 7.795], [6.969, 9.007, 9.761], [7.776, 4.727, 15.82], [7.997, 10.326, 7.676], [5.934, 3.531, 6.95], [3.774, 6.914, 6.38], [8.04, 2.456, 9.741], [2.302, 2.151, 15.962], [1.891, 8.136, 11.191], [7.532, 3.424, 6.892], [4.178, 6.539, 12.674], [3.947, 5.738, 9.131], [5.308, 9.598, 6.019], [4.627, 8.132, 5.668], [0.841, 7.464, 6.771], [4.285, 0.281, 5.602], [6.542, 1.839, 9.834], [3.012, 10.198, 12.272], [10.114, 9.561, 11.036], [9.669, 0.515, 11.596], [4.343, 5.45, 5.915], [0.004, 6.126, 9.353], [5.49, 6.379, 11.713], [8.102, 3.785, 10.703], [1.577, 3.725, 11.872], [1.821, 2.393, 9.671], [2.737, 5.237, 10.122], [8.608, 0.34, 12.844], [1.712, 0.873, 5.537], [8.613, 5.067, 14.525], [5.955, 10.526, 11.663], [3.902, 3.77, 20.384], [6.875, 9.131, 16.869], [2.104, 2.263, 14.373], [9.103, 9.016, 22.339], [1.07, 5.621, 16.188], [10.4, 3.765, 21.967], [2.488, 9.018, 20.866], [5.152, 3.766, 21.969], [6.623, 10.766, 20.577], [6.559, 1.88, 17.25], [3.777, 2.423, 16.591], [9.152, 7.265, 20.381], [9.387, 10.788, 18.359], [9.102, 2.018, 22.339], [10.399, 7.265, 21.967], [10.401, 10.765, 21.968], [7.736, 2.016, 20.863], [1.29, 9.075, 16.267], [3.001, 9.166, 18.605], [4.176, 3.711, 18.293], [7.844, 1.794, 18.77], [9.152, 10.764, 20.382], [3.854, 9.019, 22.342], [6.529, 5.762, 17.048], [6.916, 1.753, 15.17], [3.853, 5.522, 22.343], [2.487, 5.519, 20.867], [3.771, 7.225, 18.26], [5.101, 1.958, 18.763], [1.044, 5.516, 22.389], [3.853, 2.019, 22.342], [9.103, 5.517, 22.34], [1.374, 7.268, 20.578], [2.436, 5.457, 14.722], [9.153, 3.766, 20.381], [6.296, 9.015, 22.387], [10.472, 1.878, 18.319], [6.625, 3.765, 20.578], [9.716, 1.984, 14.943], [5.151, 10.765, 21.968], [9.16, 8.111, 14.582], [7.999, 7.392, 16.594], [6.295, 2.015, 22.39], [8.521, 3.975, 13.269], [1.374, 3.766, 20.58], [1.374, 10.768, 20.579], [7.738, 5.516, 20.864], [0.039, 9.059, 18.015], [2.486, 2.017, 20.868], [9.281, 7.208, 18.162], [5.067, 6.358, 15.498], [7.736, 9.016, 20.864], [3.708, 0.577, 18.147], [2.476, 5.099, 18.706], [4.945, 5.596, 18.412], [3.902, 10.767, 20.384], [5.15, 7.265, 21.967], [6.623, 7.265, 20.577], [3.903, 7.269, 20.383], [10.414, 5.416, 17.939], [7.962, 9.009, 18.678], [1.045, 9.016, 22.391], [10.231, 4.91, 14.805], [2.511, 2.26, 18.82], [0.728, 3.62, 18.561], [5.958, 3.783, 17.223], [8.253, 6.496, 13.935], [1.045, 2.015, 22.391], [2.761, 8.457, 14.862], [6.295, 5.515, 22.389], [2.295, 7.123, 16.934], [2.106, 0.58, 16.583], [-0.028, 7.328, 16.003], [7.802, 5.871, 18.675], [6.586, 2.486, 12.373], [5.472, 7.871, 17.504], [8.398, 0.773, 14.718], [5.414, 10.578, 17.13], [10.244, 9.806, 15.295], [0.248, 3.188, 13.489], [8.146, 10.845, 16.79], [7.526, 9.315, 14.91], [3.634, 6.835, 14.459], [2.581, 1.683, 12.254]]}, "run_times": ["melt and quench of 2 cells with the learned potential PET-MAD, 64 runs (156 atoms): 2,317 to 8,830 s each on 4 vCPUs (AMD EPYC, Intel Xeon).", "r²SCAN relaxation, 128 runs (156 atoms): 82 to 700 s each on 16 vCPUs (AMD EPYC, Intel Xeon).", "HSE06 single point, 4 runs (156 atoms): 394 to 645 s each on 16 vCPUs (AMD EPYC, Intel Xeon)."]}